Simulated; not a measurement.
{"formula": "Zr9Mo4P", "space_group": "P6_3/mmc", "property": "electric field gradients and quadrupole couplings", "method": {"name": "r²SCAN", "program": "dft", "known_error": "In our tests on 74 crystals, 83 quadrupole couplings of various elements lay typically 10% from the measured ones, and within 25% four times in five, though small ones can be far off."}, "notes": ["The gradients are for atoms at rest. Vzz is the tensor's principal value of largest size. A coupling is the size of eQVzz/h, for the isotope's tabulated quadrupole moment Q (Stone, IAEA, INDC(NDS)-0833, 2021). A site's number counts its element's sites in the structure's order."], "caution": "Some of these results are doubtful; see the notes after them.", "structure": {"cell": {"a": 8.714, "c": 8.702}, "sites": [["Zr", "6h", 0.5379, 0.0758, 0.25], ["Zr", "12k", 0.1979, 0.3958, 0.0464], ["Mo", "2a", 0, 0, 0], ["Mo", "6h", 0.8922, 0.7844, 0.25], ["P", "2c", "1/3", "2/3", 0.25]], "relaxed_in": "r²SCAN", "starting_structure": "a guess, made by putting other elements into another crystal's structure, and relaxing or resizing it with learned potentials"}, "values": {"sites": {"Zr1": {"Vzz_1e21_V_per_m2": -11.2, "asymmetry": 0.15, "isotope": "91Zr", "quadrupole_coupling_size_MHz": 47.5, "highest_NQR_line_MHz": 14.2}, "Zr2": {"Vzz_1e21_V_per_m2": 5.42, "asymmetry": 0.87, "isotope": "91Zr", "quadrupole_coupling_size_MHz": 23.1, "highest_NQR_line_MHz": 6.23}, "Mo1": {"Vzz_1e21_V_per_m2": 5.74, "asymmetry": 0.0, "Vzz_axis": "along c", "isotope": "95Mo", "quadrupole_coupling_size_MHz": 3.05, "highest_NQR_line_MHz": 0.916}, "Mo2": {"Vzz_1e21_V_per_m2": 3.56, "asymmetry": 0.65, "Vzz_axis": "at right angles to c", "isotope": "95Mo", "quadrupole_coupling_size_MHz": 1.89, "highest_NQR_line_MHz": 0.53}, "P": {"Vzz_1e21_V_per_m2": -2.74, "asymmetry": 0.0}}}, "ground_state": {"method": "r²SCAN", "program": "dft", "energy_above_hull_meV_per_atom": 32, "magnetic_order": "none"}, "notes_on_the_results": {"notes": ["By Löwdin's projections, Mo1's d orbitals hold 5.34 electrons, and dxy + dx²−y² − (dxz + dyz)/2 − dz² is −0.08, with z along the axis of Vzz; Mo2's d orbitals hold 5.37 electrons, and dxy + dx²−y² − (dxz + dyz)/2 − dz² is −0.03, with z along the axis of Vzz. These counts move charge from anions to cations, so they compare only between sites with like neighbours, and to about 0.03 electron. A positive imbalance makes Vzz more positive, but uneven p orbitals, which aren't counted, often outweigh it.", "At Zr1, Zr2 and P, a coarser mesh of k-points may change the gradient by up to a quarter, or by 0.04 × 10²¹ V/m² where it is small.", "Where the asymmetry is near 1, Vzz's sign and axis say little."]}, "run_times": {"this_property": ["r²SCAN single point with electric field gradients, 2 runs (28 atoms): 15 s (5×5×5 k-mesh) and 21 s (6×6×6 k-mesh) on 16 vCPUs (Intel Xeon).", "r²SCAN single point (28 atoms, 6×6×6 k-mesh): 37 s on 16 vCPUs (Intel Xeon).", "Together these used 19 vCPU-minutes."]}}